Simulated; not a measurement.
{"formula": "CdO", "space_group": "P6_3mc", "property": "Raman spectrum", "method": {"name": "harmonic modes at Γ, from force constants, Born charges and Raman tensors by perturbation theory in r²SCAN, with Placzek's formula for a powder's areas at 532 nm and 300 K, off resonance", "program": "The DFT code, with our own scripts for the modes, their symmetries and their areas", "known_error": "In our tests on 40 insulators, half of 110 measured Raman lines were met within 1.4%, and nine in ten within 7%."}, "notes": ["Strongest means of largest area. Widths aren't calculated, and a narrow line may stand taller.", "Only a few kinds of bond are examined in naming a mode's motion, so it may also stretch others.", "Polar modes are given at their transverse frequencies, with only the Raman area that is scattered within about 15 cm⁻¹ of those. Their longitudinal and oblique waves scatter at other frequencies, and are left out of the lines, the total and the shares.", "Stability away from Γ wasn't calculated.", "The remaining notes are on the crystal's structure and ground state.", "The gap of an oxide of Zn, Cd, In or tetravalent Sn in r²SCAN is often half the real one."], "caution": "Some of these results are doubtful; see the notes after them.", "structure": {"cell": {"a": 3.608, "c": 11.568}, "sites": [["Cd", "2a", 0, 0, 0], ["Cd", "2b", "1/3", "2/3", 0.2503], ["O", "2a", 0, 0, 0.1909], ["O", "2b", "1/3", "2/3", 0.4404]], "relaxed_in": "r²SCAN", "starting_structure": "a calculated one from the Alexandria database"}, "values": {"lines_allowed_by_symmetry": 10, "strongest_line_cm-1": null, "strongest_line_percent_of_area": null, "strongest_line_efficiency_1e-9_per_cm_per_sr": null, "total_efficiency_1e-9_per_cm_per_sr": null, "lines": [{"frequency_cm-1": 36, "symmetry": "E2", "area_percent_of_strongest": null, "kinetic_energy_and_motion": "Cd 89%"}, {"frequency_cm-1": 39, "symmetry": "E2", "area_percent_of_strongest": null, "kinetic_energy_and_motion": "Cd 89%"}, {"frequency_cm-1": 50, "symmetry": "E1", "area_percent_of_strongest": null, "kinetic_energy_and_motion": "Cd 90%"}, {"frequency_cm-1": 173, "symmetry": "A1", "area_percent_of_strongest": null, "kinetic_energy_and_motion": "Cd 98%"}, {"frequency_cm-1": 328, "symmetry": "A1", "area_percent_of_strongest": null, "kinetic_energy_and_motion": "O 88%; stretches Cd–O"}, {"frequency_cm-1": 346, "symmetry": "E1", "area_percent_of_strongest": null, "kinetic_energy_and_motion": "O 88%; stretches Cd–O"}, {"frequency_cm-1": 360, "symmetry": "E2", "area_percent_of_strongest": null, "kinetic_energy_and_motion": "O 89%; stretches Cd–O"}, {"frequency_cm-1": 363, "symmetry": "E2", "area_percent_of_strongest": null, "kinetic_energy_and_motion": "O 89%; stretches Cd–O"}, {"frequency_cm-1": 376, "symmetry": "E1", "area_percent_of_strongest": null, "kinetic_energy_and_motion": "O 90%; stretches Cd–O"}, {"frequency_cm-1": 461, "symmetry": "A1", "area_percent_of_strongest": null, "kinetic_energy_and_motion": "O 98%; stretches Cd–O"}], "optical_modes_by_where_symmetry_allows_them": {"Raman": "4E2", "Raman and infrared": "3A1 + 3E1", "neither Raman nor infrared": "4B1"}, "mean_electronic_permittivity": null}, "ground_state": {"method": "r²SCAN", "program": "dft", "energy_above_hull_meV_per_atom": 87, "magnetic_order": "none"}, "notes_on_the_results": {"notes": ["In r²SCAN the crystal has almost no gap, so any laser would be in resonance.", "In r²SCAN the least direct gap is only 0.10 eV, under our limit of 0.3 eV, below which the response to a field may not be converged.", "In r²SCAN the least direct gap is only 0.10 eV, under our limit of 0.7 eV, below which a response of third order depends strongly on the gap, and may not be converged. So the lines' areas, the permittivity and any longitudinal frequency are unsettled, and nothing that rests on them counts as a value.", "Its lines under 50 cm⁻¹ aren't counted among the strongest, in the shares or in the efficiencies. They lie close to the laser's own line, and their areas go nearly as the inverse square of an unsure frequency. As calculated, and in percent of the strongest line above 50 cm⁻¹, those areas are 75 at 36 and 117 at 39 cm⁻¹.", "By the unsettled areas, the line of largest area above 50 cm⁻¹, at 328 cm⁻¹ and of symmetry A1, has an efficiency of 21358 × 10⁻⁹ per cm and steradian, and 37% of the area of all the transverse lines above 50 cm⁻¹. Together, they have 58176 × 10⁻⁹ per cm and steradian.", "The line at 363 cm⁻¹ is 90% as strong as the strongest, so a small error could make them change places.", "In the vibration at 328 cm⁻¹, with the largest move of an atom taken as 0.1 Å, the first-order changes of length include −0.04 to +0.11 Å for Cd–O (2.19 to 2.21 Å long).", "For the three strongest lines above 50 cm⁻¹ by the unsettled areas, the sites with at least 15% of the kinetic energy are: O1 (49%) and O2 (39%) in the A1 line at 328 cm⁻¹; O1 (85%) in the E2 line at 363 cm⁻¹; O2 (85%) in the E2 line at 360 cm⁻¹. An element's sites are numbered in the structure's order.", "With a least direct gap of only 0.10 eV in r²SCAN, the Raman strengths are rough, and in our test a gap of 1.2 eV gave ZnO the wrong strongest line. They grow fast as a gap narrows, so any error in the gap shows in them, and a laser of 2.33 eV that is near the real gap, or above it, gives other strengths, by resonance.", "The remaining notes are on the crystal's structure and ground state.", "The crystal lies 87 meV per atom above another structure of this formula, a measured one (COD 9006671) in space group Fm-3m."]}, "run_times": {"this_property": ["r²SCAN DFPT Γ-point phonons with their ground state, 2 runs (8 atoms): 73 s (400 k-points) and 1.7 min (1,280 k-points) on 16 vCPUs (Intel Xeon).", "r²SCAN DFPT Γ-point phonons, permittivity and Born charges with their ground state (8 atoms, 400 k-points, 2,904-point k-mesh for the density and further k-points of its own for the field's response): 67 s on 16 vCPUs (AMD EPYC).", "r²SCAN DFPT Raman tensors and χ⁽²⁾ with their ground state (8 atoms, 98 k-points, 2,400-point k-mesh for the density and further k-points of its own for the field's response): 18 min on 16 vCPUs (Intel Xeon).", "Together these used 5.9 vCPU-hours."]}}